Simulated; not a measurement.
{"formula": "CaB5O7F3", "space_group": "Cmc2_1", "property": "second-order optical susceptibility", "method": {"name": "r²SCAN perturbation theory to third order, for the electrons at low frequency with the ions held", "program": "The DFT code, with our own scripts for the figures over directions", "known_error": "In our tests on 17 crystals with gaps over 1.5 eV in r²SCAN, a main entry was typically 15% from the one measured with infrared light and at worst 3 times it, in NaNO₂, and small entries were far rougher."}, "notes": ["The response has local fields but no excitons, and keeps r²SCAN's own gap, which is about 7.6 eV on its k-mesh, though a mesh can miss the band edges.", "d is half of χ⁽²⁾, in Voigt's notation with x, y and z along a, b and c. Symmetry, and Kleinman's at low frequency, gives the entries that aren't listed, and all change sign in the inverted crystal.", "A powder's d is Kurtz and Perry's root mean square over orientations, which ignores phase matching. The largest d is a size, without its sign.", "Miller's ratio is the powder's d over the cube of the mean linear susceptibility.", "The remaining notes are on the crystal's structure and ground state.", "The gap in r²SCAN is typically 20 to 30% too narrow, by our tests."], "values": {"powder_d_pm_per_V": 0.77, "largest_d_with_pump_and_harmonic_polarised_alike_pm_per_V": 1.15, "light_polarised_for_that_d": "at θ = 59° from z and φ = 0° from x", "d_pm_per_V": {"d31": -1.12, "d33": 0.87, "d32": 0.37}, "refractive_indices_for_light_polarised": {"along a": 1.572, "along b": 1.48, "along c": 1.552}, "miller_ratio_pm_per_V": 0.307}, "structure": {"cell": {"a": 9.895, "b": 8.38, "c": 7.947}, "sites": [["Ca", "4a", 0, 0.2393, 0], ["B", "4a", 0, 0.1726, 0.3772], ["B", "8b", 0.1338, 0.3618, 0.5769], ["B", "8b", 0.2362, 0.2328, 0.3245], ["O", "4a", 0, 0.3119, 0.4978], ["O", "8b", 0.1158, 0.1748, 0.2691], ["O", "8b", 0.1441, 0.2936, 0.7436], ["O", "8b", 0.2449, 0.3172, 0.4703], ["F", "4a", 0, 0.0317, 0.4782], ["F", "8b", 0.1304, 0.4685, 0.0884]], "relaxed_in": "r²SCAN", "starting_structure": "a calculated one from the Open Quantum Materials Database"}, "ground_state": {"method": "r²SCAN", "program": "dft", "energy_above_hull_meV_per_atom": 0, "magnetic_order": "none"}, "run_times": {"this_property": ["r²SCAN DFPT Raman tensors and χ⁽²⁾ with their ground state (32 atoms, 18 k-points, 48-point k-mesh for the density and further k-points of its own for the field's response): 42 s on 16 vCPUs (AMD EPYC)."]}}